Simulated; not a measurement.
{"formula": "NiGa", "space_group": "P6/mmm", "property": "electric field gradients and quadrupole couplings", "method": {"name": "r²SCAN", "program": "our DFT code", "known_error": "In our tests on 74 crystals, 83 quadrupole couplings of various elements lay typically 10% from the measured ones, and within 25% four times in five, though small ones can be far off."}, "notes": ["The gradients are for atoms at rest. Vzz is the tensor's principal value of largest size. A coupling is the size of eQVzz/h, for the isotope's tabulated quadrupole moment Q (Stone, IAEA, INDC(NDS)-0833, 2021). A site's number counts its element's sites in the structure's order.", "The gradient at Ni is less sure than the known error says. In our repeats of gradients over 0.3 × 10²¹ V/m² that passed our other checks, our DFT code's and VASP's sizes differed by over a quarter at 17 of 48 sites of Ni and 12 of 44 of Ir, against 4% of all others."], "caution": "Some of these results are doubtful; see the notes after them.", "values": {"sites": {"Ni": {"Vzz_1e21_V_per_m2": -3.18, "asymmetry": 0.73, "isotope": "61Ni", "quadrupole_coupling_size_MHz": 12.5, "highest_NQR_line_MHz": 6.77}, "Ga1": {"Vzz_1e21_V_per_m2": 20.3, "asymmetry": 0.0, "Vzz_axis": "along c", "isotope": "69Ga", "quadrupole_coupling_size_MHz": 84.0, "highest_NQR_line_MHz": 42.0}, "Ga2": {"Vzz_1e21_V_per_m2": -11.7, "asymmetry": 0.0, "Vzz_axis": "along c", "isotope": "69Ga", "quadrupole_coupling_size_MHz": 48.2, "highest_NQR_line_MHz": 24.1}}}, "structure": {"cell": {"a": 4.911, "c": 3.983}, "sites": [["Ni", "3f", 0.5, 0, 0], ["Ga", "1a", 0, 0, 0], ["Ga", "2d", "1/3", "2/3", 0.5]], "relaxed_in": "r²SCAN", "starting_structure": "a calculated one from the Alexandria database"}, "ground_state": {"method": "r²SCAN", "program": "our DFT code", "energy_above_hull_meV_per_atom": 0, "magnetic_order": "none"}, "notes_on_the_results": {"notes": ["By Löwdin's projections, Ga1's p orbital along the axis of Vzz holds 0.39 electrons, and the two across it 0.83 each on average; Ga2's p orbital along the axis of Vzz holds 0.94 electrons, and the two across it 0.69 each on average. These counts move charge from anions to cations, so they compare only between sites with like neighbours, and to about 0.03 electron. In our tests such counts followed large changes of a gradient, but not always those of about 10%.", "At Ni, a coarser mesh of k-points may change the gradient by up to a quarter, or by 0.04 × 10²¹ V/m² where it is small."]}, "run_times": {"this_property": ["Our DFT code, r²SCAN single point with electric field gradients, 2 runs (6 atoms): 20 s (2,704 k-points) and 30 s (6,069 k-points) on 4 vCPUs (AMD EPYC).", "Our DFT code, r²SCAN single point (6 atoms, 1,300 k-points): 13 s on 4 vCPUs (AMD EPYC).", "Together these used 4.2 vCPU-minutes."]}}